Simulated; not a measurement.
{"formula": "Ca2RuZn3", "space_group": "R-3m", "property": "orbital make-up of the electronic states", "method": {"name": "r²SCAN, with Löwdin's projections of the states", "program": "our DFT code", "known_error": "In our tests on 61 crystals, our DFT code and VASP agreed within 0.05 eV on a centre and 1 point on a share nine times in ten, but another choice of orbitals often changes a share by 10 to 60% of itself, and typically moves a centre by 0.1 eV, or by 0.3 for an early metal's d and 0.7 for a metal's p."}, "notes": ["Our DFT code projects the states on free atoms' orbitals, made orthogonal by Löwdin's method, and our own script averages over energy, so counts and shares are approximate.", "A shell's centre is the mean energy of the middle 80% of its filled states, over all its element's atoms, and its marks are the means around their 10% and 90% points. Its count includes its share of the bonds, so a formally empty shell has one too.", "In our tests against measurement (in arXiv:1505.05245 and arXiv:2007.11150), r²SCAN put the d states of Zn and Cd 1.6 to 3.2 eV too high.", "Energies are from the Fermi level, and states are counted down to −12 eV, or −17 for Zn 3d. A shell may have gaps between its marks, so its centre is a mean and needn't be a level. Weight in a distant band can pull a mark far out, and the centre too.", "Densities of states are of both spins, and are converged to about 5%, except beside narrow peaks and in dips. Those at the Fermi level are averaged over about 0.1 eV, so beside a steep edge they take in its tail.", "The empty d shell of Ca is projected on for the shares, and not for the counts.", "The d shell of Ca is wide enough to take in part of the neighbours' states, so its weight at the Fermi level can be too high."], "caution": "Some of these results are doubtful; see the notes after them.", "values": {"filled_shells": {"Ru 4d": {"electrons_per_atom": 8.1, "centre_eV": -1.64, "lower_mark_eV": -3.2, "upper_mark_eV": -0.9}, "Zn 3d": {"electrons_per_atom": 10.0, "centre_eV": -7.37, "lower_mark_eV": -7.8, "upper_mark_eV": -7.0}}, "states_at_the_fermi_level_per_eV_per_atom": 0.46, "mean_states_per_eV_per_atom_in_ranges_from_the_fermi_level": {"−1.5 to 0 eV": 0.72, "−0.3 to 0 eV": 0.39, "0 to 0.3 eV": 0.57, "0 to 1.5 eV": 0.54}, "shares_at_the_fermi_level_percent": {"Ca 3d": 32, "Ru 4d": 20, "Zn 3d": 1, "the rest": 47}, "states_at_the_fermi_level_per_eV_per_atom_of_its_element": {"Ca 3d": 0.44, "Ru 4d": 0.56, "Zn 3d": 0.008}}, "structure": {"cell": {"a": 5.437, "c": 13.059}, "sites": [["Ca", "6c", 0, 0, 0.3721], ["Ru", "3a", 0, 0, 0], ["Zn", "9d", 0.5, 0, 0.5]], "relaxed_in": "r²SCAN", "starting_structure": "a calculated one from the Alexandria database"}, "ground_state": {"method": "r²SCAN", "program": "our DFT code", "energy_above_hull_meV_per_atom": 0, "magnetic_order": "none"}, "notes_on_the_results": {"notes": ["Within 1.5 eV of the Fermi level the density of states, per eV and atom and averaged over about 0.1 eV, is highest (1.75) at −1.35 eV. It stays above half of that from −1.88 to −1.12 eV, which reaches beyond those 1.5 eV. Within 1.5 eV of the Fermi level it is lowest (0.30) at −0.60 eV.", "The rest of the states lies in shells that aren't named, such as most elements' outer s, or in no orbital, as between the atoms. At the Fermi level it is so large that the named shells are a poor description. Most metals' empty p shells aren't projected on, so their neighbours' counts and shares take in part of that weight."]}, "run_times": {"this_property": ["Our DFT code, r²SCAN single point with density of states, 2 runs (6 atoms, 8×8×8 k-mesh, 15×15×15 k-mesh for the density of states): 12 to 17 s each on 16 vCPUs (AMD EPYC).", "Of these, the runs added for the analysis of the shells (methods run: r²SCAN) used 4.5 vCPU-minutes.", "Of these, the runs added for the analysis of the Fermi level (methods run: r²SCAN) used 3.2 vCPU-minutes.", "A calculation may also rest on runs that weren't added for it."]}}